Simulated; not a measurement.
{"formula": "PtSn2", "space_group": "Pnnm", "property": "Mössbauer parameters", "of": {"nucleus": "119Sn"}, "method": {"name": "r²SCAN", "program": "dft", "known_error": "In our tests its isomer shifts missed 27 measured ones by 0.12 mm/s on average, and its splittings were typically a quarter off, and too large for tin(II)."}, "notes": ["The parameters are for atoms at rest. Velocities are for the γ ray of 23.87 keV. The splitting has the sign of eQVzz, for the excited level's tabulated quadrupole moment Q of −132 mb (Stone, IAEA, INDC(NDS)-0833, 2021).", "The isomer shift is against CaSnO₃ or SnO₂, from the density at the nucleus by a straight line that is fitted to the measured shifts of 27 sites. How well it ranks similar crystals hasn't been tested.", "Spin–orbit coupling is left out, which can move the gradients at and beside Pt and Sn. In our tests it moved some heavy elements' by next to nothing, and Bi's in Bi₂Se₃ by over half."], "structure": {"cell": {"a": 5.885, "b": 6.634, "c": 3.62}, "sites": [["Pt", "2a", 0, 0, 0], ["Sn", "4g", 0.2005, 0.3639, 0]], "relaxed_in": "r²SCAN", "starting_structure": "a calculated one from the Alexandria database"}, "values": {"sites": {"Sn": {"isomer_shift_mm_per_s": 2.19, "quadrupole_splitting_mm_per_s": 1.14, "Vzz_1e21_V_per_m2": -13.7, "asymmetry": 0.12, "Vzz_axis": "at 26° to its shortest bond (to Pt)"}}}, "ground_state": {"method": "r²SCAN", "program": "dft", "energy_above_hull_meV_per_atom": 24, "magnetic_order": "none"}, "notes_on_the_results": {"notes": ["By Löwdin's projections, Sn's valence shell holds 1.56 s and 2.47 p electrons, of which the p orbital along the axis of Vzz holds 0.92 electrons, and the two across it 0.77 each on average. These counts move charge from anions to cations, so they compare only between sites with like neighbours, and to about 0.03 electron. In our tests an imbalance of under 0.2 electron followed the gradient poorly. In a few test crystals an s electron was worth about +3.6 mm/s of shift, and a p electron −0.4.", "The remaining notes are on the crystal's structure and ground state.", "The crystal lies 24 meV per atom above another structure of this formula, a measured one (COD 1539835) in space group Fm-3m."]}, "run_times": {"this_property": ["r²SCAN single point with electric field gradients (6 atoms, 2,700 k-points): 35 s on 16 vCPUs (Intel Xeon).", "r²SCAN single point with electric field gradients (6 atoms, 1,274 k-points): 52 s on 4 vCPUs (Intel Xeon).", "r²SCAN single point (6 atoms, 600 k-points): 38 s on 4 vCPUs (Intel Xeon).", "Together these used 15 vCPU-minutes."]}}